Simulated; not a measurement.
{"formula": "CAs2O5", "space_group": "P1", "property": "orbital make-up of the electronic states", "method": {"name": "r²SCAN+rVV10, with Löwdin's projections of the states", "program": "our DFT code", "known_error": "In our tests on 61 crystals, our DFT code and VASP agreed within 0.05 eV on a centre and 1 point on a share nine times in ten, but another choice of orbitals often changes a share by 10 to 60% of itself, and typically moves a centre by 0.1 eV, or by 0.3 for an early metal's d and 0.7 for a metal's p."}, "notes": ["Our DFT code projects the states on free atoms' orbitals, made orthogonal by Löwdin's method, and our own script averages over energy, so counts and shares are approximate.", "A shell's centre is the mean energy of the middle 80% of its filled states, over all its element's atoms, and its marks are the means around their 10% and 90% points. Its count includes its share of the bonds, so a formally empty shell has one too.", "What a shell has below the lowest energy that is counted, as in the 2s bands of N, O and F, is left out, so its count can be short.", "Energies are from the valence-band top, and states are counted down to −12 eV, or −17 for As 4s. A shell may have gaps between its marks, so its centre is a mean and needn't be a level. Weight in a distant band can pull a mark far out, and the centre too.", "The shares of the highest filled and the lowest empty state are means over any states that are degenerate with them. Those within 0.3 eV can differ, since a flatter band nearby can outweigh that state.", "The rest of the states lies in shells that aren't named, such as most elements' outer s, or in no orbital, as between the atoms.", "The remaining notes are on the crystal's structure and ground state.", "The gap in r²SCAN+rVV10 is typically 20 to 30% too narrow, by our tests."], "caution": "The crystal's structure or ground state is in some doubt; see the notes after the results.", "structure": {"cell": {"a": 4.555, "b": 4.905, "c": 5.516, "alpha": 93.15, "beta": 98.22, "gamma": 112.85}, "sites": [["C", "1a", 0, 0, 0], ["As", "1a", 0.0917, 0.5848, 0.6876], ["As", "1a", 0.4907, 0.0716, 0.3781], ["O", "1a", 0.0308, 0.7403, 0.9819], ["O", "1a", 0.2173, 0.2023, 0.1733], ["O", "1a", 0.1822, 0.9291, 0.5587], ["O", "1a", 0.6793, 0.4418, 0.5317], ["O", "1a", 0.7879, 0.0506, 0.8745]], "relaxed_in": "r²SCAN+rVV10", "starting_structure": "a calculated one from the Alexandria database"}, "values": {"filled_shells": {"C 2p": {"electrons_per_atom": 1.4, "centre_eV": -6.56, "lower_mark_eV": -9.2, "upper_mark_eV": -4.1}, "As 4s": {"electrons_per_atom": 1.5, "centre_eV": -7.08, "lower_mark_eV": -11.8, "upper_mark_eV": -0.8}, "As 4p": {"electrons_per_atom": 1.7, "centre_eV": -4.15, "lower_mark_eV": -7.9, "upper_mark_eV": -0.9}, "O 2p": {"electrons_per_atom": 4.7, "centre_eV": -3.7, "lower_mark_eV": -8.3, "upper_mark_eV": -1.1}}, "shares_within_0.3_eV_of_the_valence_band_top_percent": {"O 2p": 64, "As 4s": 20, "As 4p": 14, "the rest": 3}, "shares_within_0.3_eV_of_the_conduction_band_bottom_percent": {"As 4p": 51, "O 2p": 21, "C 2p": 16, "As 4s": 1, "the rest": 12}, "shares_of_the_highest_filled_state_percent": {"O 2p": 64, "As 4s": 21, "As 4p": 12, "the rest": 2}, "shares_of_the_lowest_empty_state_percent": {"As 4p": 48, "C 2p": 19, "O 2p": 19, "As 4s": 2, "the rest": 12}}, "ground_state": {"method": "r²SCAN+rVV10", "program": "our DFT code", "energy_above_hull_meV_per_atom": 57, "magnetic_order": "none"}, "notes_on_the_results": {"notes": ["The remaining notes are on the crystal's structure and ground state.", "The crystal's relaxation moved far from the starting structure."]}, "run_times": {"this_property": ["Our DFT code, r²SCAN+rVV10 single point with density of states (8 atoms, 180 k-points, 1,820-point k-mesh for the density of states): 35 s on 16 vCPUs (AMD EPYC)."]}}